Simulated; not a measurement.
{"material": "Fe(110) on B-ended ZrB₂(0001) (aluminium diboride structure)", "family": "metal films on borides", "design": {"metal": "Fe(110)", "substrate": "ZrB2(0001):B"}, "interface": "Fe(110) on B-ended ZrB₂(0001) (aluminium diboride structure)", "metal_structure": "bcc", "model": "A clean film on a clean face, at 0 K. It is strained to a common cell with at least six of its atoms to a layer, and never to a smaller one or a multiple of that, even where the two lattices match, so it usually meets the face at many different sites. The work of adhesion is the work to part them, or twice the metal's surface energy if that is less. The contact angle follows from it by the Young–Dupré equation.", "method": "r²SCAN+rVV10 with PAW at 450 eV, in the DFT code. The learned potential PET-MAD searched for the face's reconstruction and the film's placing, and DFT relaxed the lowest that it found, with the ceramic's lower half held and the film's outer layers rigid. There is no dipole correction. Each material's crystal and surface energy, and an insulator's band edges, were calculated once beforehand, and aren't among this design's timed runs.", "check_against_measurements": {"summary": "The work of adhesion was compared with published wetting, mostly read at second hand (Samsonov 1973, Passerone 2006 and 2007, and others). Nearly all is of liquid drops, whose works were divided by 0.78, the median ratio of the liquids' measured tensions to the calculated surface energies. On 18 pairs, changes were 1.21 J/m² off, against 1.36 for predicting none. All 18 were calculated to wet fully, though 13 were measured at over 90°, perhaps on oxidised faces. Each value is then twice the metal's surface energy, whatever the substrate. With one disputed pair, Cu on TiB₂, the method is no better than predicting no change. The height is unchecked. Those pairs are all on TiB₂, ZrB₂ and HfB₂, so the other borides are unchecked, as are films of Sb, Bi and compounds.", "properties": {"work of adhesion": {"bar": "missed, with an error in a change of 1.21 J/m² where at most 0.45 was allowed, and 55% of signs right where 80% were needed", "least_change_taken_as_resolved": "1.3 J/m²"}}}, "warnings": ["PET-MAD has no spin and distorts iron films, so this placing is little better than random. A defect left in the film can lower the work by about 0.25 J/m².", "The pair was screened for reactions by a potential with no spin, which can miss this metal's."], "caution": "Some of these results are doubtful; see the notes after them.", "work_of_adhesion_J_per_m2": 5.62, "work_to_part_J_per_m2": 5.62, "work_to_part_before_sides_relax_J_per_m2": 5.95, "work_to_part_by_PET_MAD_J_per_m2": 5.42, "given_back_as_sides_relax_J_per_m2": {"film": 0.12, "ceramic": 0.21}, "contact_angle_degrees": 11, "metal_surface_energy_J_per_m2": 2.84, "ceramic_surface_energy_mean_of_both_faces_J_per_m2": 4.35, "first_layer_above_highest_ceramic_atom_angstrom": 1.7, "first_layer_to_nearest_ceramic_atom": {"Fe–B": {"least_angstrom": 2.04, "mean_angstrom": 2.09, "film_atoms": 9, "film_atoms_near_the_least": 9, "near_means_within_angstrom": 0.35}, "Fe–Zr": {"least_angstrom": 3.31, "mean_angstrom": 3.71, "film_atoms": 9, "film_atoms_near_the_least": 2, "near_means_within_angstrom": 0.35}}, "in_the_top_angstrom_of_a_cell_of_the_bare_face": "2 B", "area_angstrom2": 52.0, "film_principal_strains": [0.0313, -0.0274], "angle_as_laid_between_film_shortest_in_plane_bond_and_face_shortest_repeat_degrees": 13.9, "k_mesh": [4, 3, 1], "structure_relaxed_by_PET_MAD": {"cell_angstrom": [[-3.164, 5.48, 0.0], [-6.328, -5.48, 0.0], [0.0, 0.0, 27.136]], "elements": ["B", "B", "B", "B", "B", "B", "B", "B", "B", "B", "B", "B", "Zr", "Zr", "Zr", "Zr", "Zr", "Zr", "B", "B", "B", "B", "B", "B", "B", "B", "B", "B", "B", "B", "Zr", "Zr", "Zr", "Zr", "Zr", "Zr", "B", "B", "B", "B", "B", "B", "B", "B", "B", "B", "B", "B", "Zr", "Zr", "Zr", "Zr", "Zr", "Zr", "Fe", "Fe", "Fe", "Fe", "Fe", "Fe", "Fe", "Fe", "Fe", "Fe", "Fe", "Fe", "Fe", "Fe", "Fe", "Fe", "Fe", "Fe", "Fe", "Fe", "Fe", "Fe", "Fe", "Fe", "Fe", "Fe", "Fe", "Fe", "Fe", "Fe", "Fe", "Fe", "Fe", "Fe", "Fe", "Fe"], "positions_angstrom": [[-6.267, -1.776, 14.174], [-4.797, 0.89, 14.303], [-7.983, 0.996, 14.323], [-3.128, -1.789, 14.366], [-1.593, 0.887, 14.396], [-3.156, 3.538, 14.229], [-4.715, -0.892, 14.242], [-3.211, 1.775, 14.19], [-6.366, 1.854, 14.318], [-1.516, -0.993, 14.254], [-6.336, -3.543, 14.238], [-7.885, -0.908, 14.373], [-6.349, 0.02, 12.512], [-4.747, 2.72, 12.511], [-4.737, -2.716, 12.506], [-3.146, -0.013, 12.49], [-1.576, 2.736, 12.492], [-3.158, 5.481, 12.535], [-6.327, -1.822, 10.733], [-4.745, 0.911, 10.738], [-7.913, 0.918, 10.738], [-3.16, -1.826, 10.735], [-1.576, 0.911, 10.746], [-3.163, 3.655, 10.738], [-4.748, -0.91, 10.736], [-3.161, 1.826, 10.732], [-6.328, 1.826, 10.733], [-1.574, -0.917, 10.736], [-6.324, -3.654, 10.738], [-7.912, -0.911, 10.746], [-6.328, 0.0, 8.962], [-4.746, 2.74, 8.962], [-4.746, -2.74, 8.962], [-3.164, 0.0, 8.962], [-1.582, 2.74, 8.962], [0.0, 0.0, 8.962], [-6.328, -1.826, 7.189], [-4.746, 0.914, 7.189], [-7.91, 0.914, 7.189], [-3.164, -1.826, 7.189], [-1.582, 0.914, 7.189], [-3.164, 3.654, 7.189], [-4.747, -0.914, 7.189], [-3.165, 1.826, 7.189], [-6.329, 1.826, 7.189], [-1.583, -0.914, 7.189], [-6.329, -3.654, 7.189], [-7.911, -0.914, 7.189], [-6.328, 0.0, 5.5], [-4.746, 2.74, 5.5], [-4.746, -2.74, 5.5], [-3.164, 0.0, 5.5], [-1.582, 2.74, 5.5], [-0.0, 0.0, 5.5], [-7.019, 0.44, 15.967], [-10.19, 3.498, 15.993], [-9.634, 1.154, 16.061], [-9.237, -1.124, 16.023], [-12.006, 1.86, 16.058], [-11.585, -0.458, 16.07], [-11.101, -2.874, 15.52], [-13.991, -0.073, 16.153], [-7.858, 2.897, 15.533], [-5.579, 1.192, 17.752], [-8.661, 4.004, 17.718], [-8.014, 1.727, 17.733], [-7.843, -0.745, 17.838], [-10.616, 2.292, 17.88], [-10.268, -0.124, 17.892], [-10.047, -2.555, 17.767], [-12.631, 0.57, 17.87], [-12.539, -2.018, 17.652], [-7.209, 0.681, 19.617], [-10.022, 3.726, 19.617], [-9.67, 1.29, 19.617], [-9.318, -1.146, 19.617], [-12.131, 1.899, 19.617], [-11.779, -0.537, 19.617], [-11.428, -2.972, 19.617], [-14.24, 0.072, 19.617], [-7.561, 3.117, 19.617], [-6.154, 1.594, 21.636], [-8.967, 4.639, 21.636], [-8.615, 2.203, 21.636], [-8.264, -0.232, 21.636], [-11.076, 2.812, 21.636], [-10.724, 0.376, 21.636], [-10.373, -2.059, 21.636], [-13.185, 0.985, 21.636], [-12.834, -1.45, 21.636]]}, "structure_relaxed_by_DFT": {"cell_angstrom": [[-3.164, 5.48, 0.0], [-6.328, -5.48, 0.0], [0.0, 0.0, 27.136]], "elements": ["B", "B", "B", "B", "B", "B", "B", "B", "B", "B", "B", "B", "Zr", "Zr", "Zr", "Zr", "Zr", "Zr", "B", "B", "B", "B", "B", "B", "B", "B", "B", "B", "B", "B", "Zr", "Zr", "Zr", "Zr", "Zr", "Zr", "B", "B", "B", "B", "B", "B", "B", "B", "B", "B", "B", "B", "Zr", "Zr", "Zr", "Zr", "Zr", "Zr", "Fe", "Fe", "Fe", "Fe", "Fe", "Fe", "Fe", "Fe", "Fe", "Fe", "Fe", "Fe", "Fe", "Fe", "Fe", "Fe", "Fe", "Fe", "Fe", "Fe", "Fe", "Fe", "Fe", "Fe", "Fe", "Fe", "Fe", "Fe", "Fe", "Fe", "Fe", "Fe", "Fe", "Fe", "Fe", "Fe"], "positions_angstrom": [[-6.293, -1.784, 14.173], [-4.79, 0.895, 14.219], [-7.964, 0.979, 14.268], [-3.126, -1.809, 14.273], [-1.583, 0.891, 14.362], [-3.148, 3.563, 14.252], [-4.731, -0.906, 14.227], [-3.203, 1.766, 14.221], [-6.357, 1.831, 14.259], [-1.521, -0.97, 14.244], [-6.34, -3.567, 14.238], [-7.892, -0.905, 14.362], [-6.348, 0.01, 12.498], [-4.744, 2.722, 12.508], [-4.741, -2.721, 12.498], [-3.148, -0.011, 12.502], [-1.583, 2.734, 12.502], [-3.162, 5.48, 12.538], [-6.33, -1.826, 10.731], [-4.745, 0.911, 10.732], [-7.914, 0.915, 10.734], [-3.161, -1.827, 10.731], [-1.578, 0.91, 10.741], [-3.164, 3.654, 10.74], [-4.747, -0.91, 10.733], [-3.162, 1.825, 10.734], [-6.328, 1.826, 10.729], [-1.577, -0.916, 10.735], [-6.328, -3.654, 10.739], [-7.914, -0.913, 10.74], [-6.328, 0.0, 8.962], [-4.746, 2.74, 8.962], [-4.746, -2.74, 8.962], [-3.164, 0.0, 8.962], [-1.582, 2.74, 8.962], [0.0, 0.0, 8.962], [-6.328, -1.826, 7.189], [-4.746, 0.914, 7.189], [-7.91, 0.914, 7.189], [-3.164, -1.826, 7.189], [-1.582, 0.914, 7.189], [-3.164, 3.654, 7.189], [-4.747, -0.914, 7.189], [-3.165, 1.826, 7.189], [-6.329, 1.826, 7.189], [-1.583, -0.914, 7.189], [-6.329, -3.654, 7.189], [-7.911, -0.914, 7.189], [-6.328, 0.0, 5.5], [-4.746, 2.74, 5.5], [-4.746, -2.74, 5.5], [-3.164, 0.0, 5.5], [-1.582, 2.74, 5.5], [-0.0, 0.0, 5.5], [-7.044, 0.523, 16.071], [-9.991, 3.566, 16.135], [-9.591, 1.148, 16.131], [-9.211, -1.178, 16.152], [-11.986, 1.898, 16.155], [-11.723, -0.544, 16.126], [-11.259, -2.987, 15.805], [-14.09, -0.011, 16.152], [-7.566, 2.966, 15.863], [-6.023, 1.522, 18.052], [-8.864, 4.545, 18.115], [-8.485, 2.123, 18.086], [-8.148, -0.307, 18.128], [-10.972, 2.732, 18.163], [-10.625, 0.294, 18.145], [-10.302, -2.144, 18.083], [-13.079, 0.917, 18.129], [-12.761, -1.549, 18.071], [-7.102, 0.595, 20.134], [-9.914, 3.64, 20.134], [-9.563, 1.204, 20.134], [-9.211, -1.232, 20.134], [-12.024, 1.813, 20.134], [-11.672, -0.623, 20.134], [-11.32, -3.058, 20.134], [-14.133, -0.014, 20.134], [-7.453, 3.031, 20.134], [-6.047, 1.508, 22.152], [-8.86, 4.553, 22.152], [-8.508, 2.117, 22.152], [-8.156, -0.318, 22.152], [-10.969, 2.726, 22.152], [-10.617, 0.291, 22.152], [-10.266, -2.145, 22.152], [-13.078, 0.9, 22.152], [-12.727, -1.536, 22.152]]}, "notes_on_the_results": {"warnings": ["Some of the ceramic's atoms have moments in the joined cell, so its bare slab was relaxed with spin too, from those moments. That lowered it by 0.15 J/m², with moments that ended at up to 0.29 μB. The work to part allows for this, though only roughly, since the two cells' moments needn't be arranged alike. The ceramic's surface energy doesn't."]}, "run_times": ["search of a film's placings with PET-MAD (90 atoms): 93 s on 16 vCPUs (AMD EPYC).", "r²SCAN+rVV10 relaxation of a slab, 7 runs (36 to 90 atoms): 68 to 2,773 s each on 16 vCPUs (AMD EPYC, Intel Xeon)."]}